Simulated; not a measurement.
{"formula": "CuCd2NpO6", "space_group": "C2/m", "property": "refractive index and optical absorption", "method": {"name": "r²SCAN by independent particles, moved to HSE06's gap, without excitons, local fields, phonons or spin–orbit coupling", "program": "dft", "known_error": "We have no test on magnets, and in our tests on 54 other crystals with direct gaps over 1.2 eV, it missed the refractive index measured below the gap by 3% on average."}, "notes": ["Spin–orbit coupling, which is left out, splits a partly filled f shell, and may change the gap and this spectrum markedly.", "The onsets share the error of HSE06's gap. We have no test on such magnets, and in our tests on four magnetic dioxides of actinides HSE06 missed the measured gap by 0.3 eV on average.", "The remaining notes are on the crystal's structure and ground state.", "A partly filled 5f shell has several states in r²SCAN, and a calculation can end in one that is up to 0.1 eV per atom above the lowest, with another gap and another ranking of the magnetic orders.", "The ground state's moments on neptunium are the spins alone, without the orbital moments that spin–orbit coupling brings. The real moments on neptunium, and their order, may be quite different, or they may vanish.", "r²SCAN puts the filled 5f levels of neptunium too high and the empty ones too low, so the real gap may be much wider than r²SCAN's, as it was by 1.5 to 2 eV in our tests of three dioxides.", "r²SCAN can choose the wrong magnetic order, or give one to a crystal that really has none."], "caution": "Some of these results are doubtful; see the notes after them.", "structure": {"cell": {"a": 10.104, "b": 5.607, "c": 5.295, "beta": 118.81}, "sites": [["Cu", "2a", 0, 0, 0], ["Cd", "4i", 0.2519, 0, 0.8098], ["Np", "2d", 0, 0.5, 0.5], ["O", "4i", 0.2971, 0, 0.4504], ["O", "8j", 0.0766, 0.2378, 0.8386]], "relaxed_in": "r²SCAN", "starting_structure": "a calculated one from the Alexandria database"}, "values": {"refractive_index_at_long_wavelengths": 2.23, "electronic_permittivity": 4.99, "refractive_index_at_589_nm": 2.35, "refractive_index_at_589_nm_by_polarisation": {"nearly perpendicular to the bc plane": 2.23, "along b": 2.4, "at 8° from c": 2.43}, "birefringence_at_long_wavelengths": 0.136, "birefringence_at_589_nm": 0.199, "abbe_number": 11, "onset_of_direct_absorption_at_1_per_μm_eV": 2.9, "onset_above_band_gap_eV": 0.04, "onset_of_direct_absorption_at_10_per_μm_eV": 3.11, "direct_absorption_at_589_nm_per_μm": 0, "efficiency_of_an_ideal_solar_cell_0.5_μm_thick_by_direct_absorption_percent": 5.8}, "ground_state": {"method": "r²SCAN", "program": "dft", "energy_above_hull_meV_per_atom": 26, "magnetic_order": "antiferromagnetic"}, "notes_on_the_results": {"notes": ["Every transition is moved up by 1.46 eV, which makes the least direct gap 2.86 eV, as in HSE06. That is also its band gap.", "The transition across r²SCAN's least direct gap is forbidden or nearly so: its Kane energy 2|p|²/m is under 0.01 eV. No transition at that point up to 3.0 eV higher has a mean Kane energy of 1 eV.", "Some polarisation reaches 1 per μm at 2.89 eV, and at 3.02 eV all of them do, a spread of 0.13 eV. The first polarisation lies at 6° from c and the last at 12° from a, 79° apart.", "Up to 10 eV, the mean ε₂, smoothed by 0.1 eV, has 5 peaks, of which the lowest in energy and the most prominent are 2.2 at 3.3 eV, 4.2 at 5.0 eV, 4.4 at 6.8 eV and 3.9 at 8.8 eV.", "Sunlight (AM1.5G) offers 2.7 mA/cm² above the band gap of 2.86 eV, of which a film 500 nm thick on a mirror, with no reflection at its front, absorbs 2.5. With only the radiative loss of a perfect absorber with that gap, a film's efficiency would be 5.8%. That is as uncertain as the absorption near the edge.", "The shift exceeds the gap that it corrects, so the strength of the absorption near the edge is uncertain. Where that absorption is strong, the index is uncertain too, even at long wavelengths. In a magnet one shift for all transitions is crude, and those within an ion's own shell, which colour many such crystals, are missing. With Np, spin–orbit coupling could lower the edge by anything from almost nothing to about 1.2 eV, and no value from this spectrum is corrected for that. If p, d or f levels of Np form a band edge, spin–orbit coupling mixes them, which can brighten a weak or forbidden transition, though not one that parity forbids, and can shrink the spread between polarisations. r²SCAN misplaces the f levels of Np, so the transitions from or to them are unreliable."]}, "run_times": {"this_property": ["HSE06 single point with band energies, 2 runs (20 atoms, 36 k-points, bands at 8 k-points, spin-polarised): 5.3 to 11 min each on 16 vCPUs (Intel Xeon).", "PBEsol+U single point, 2 runs (20 atoms, 12 k-points, spin-polarised): 22 to 27 s each on 4 vCPUs (Intel Xeon).", "PBEsol+U search for the lowest filling of the orbitals (20 atoms, 12 k-points, spin-polarised, light settings): 38 s on 4 vCPUs (Intel Xeon).", "r²SCAN single point with independent-particle optics, 2 runs (20 atoms, 150 k-points, spin-polarised): 84 s (1 k-point for the optics, 50 empty bands) and 13 min (82 empty bands, k·p interpolation between the k-points) on 16 vCPUs (Intel Xeon).", "Together these used 8.3 vCPU-hours."]}}